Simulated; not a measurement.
{"formula": "Pd12In3Sn", "space_group": "P4/mmm", "property": "Mössbauer parameters", "of": {"nucleus": "119Sn"}, "method": {"name": "r²SCAN", "program": "dft", "known_error": "In our tests its isomer shifts missed 27 measured ones by 0.12 mm/s on average, and its splittings were typically a quarter off, and too large for tin(II)."}, "notes": ["The parameters are for atoms at rest. Velocities are for the γ ray of 23.87 keV. The splitting has the sign of eQVzz, for the excited level's tabulated quadrupole moment Q of −132 mb (Stone, IAEA, INDC(NDS)-0833, 2021).", "The isomer shift is against CaSnO₃ or SnO₂, from the density at the nucleus by a straight line that is fitted to the measured shifts of 27 sites. How well it ranks similar crystals hasn't been tested.", "Spin–orbit coupling is left out, which can move the gradients at and beside In and Sn. In our tests it moved some heavy elements' by next to nothing, and Bi's in Bi₂Se₃ by over half."], "values": {"sites": {"Sn": {"isomer_shift_mm_per_s": 1.66, "quadrupole_splitting_mm_per_s": 0.06, "Vzz_1e21_V_per_m2": -0.7, "asymmetry": 0, "Vzz_axis": "along c"}}}, "structure": {"cell": {"a": 4.004, "c": 15.966}, "sites": [["Pd", "1a", 0, 0, 0], ["Pd", "1b", 0, 0, 0.5], ["Pd", "2g", 0, 0, 0.2509], ["Pd", "4i", 0, 0.5, 0.125], ["Pd", "4i", 0, 0.5, 0.376], ["In", "1c", 0.5, 0.5, 0], ["In", "2h", 0.5, 0.5, 0.2495], ["Sn", "1d", 0.5, 0.5, 0.5]], "relaxed_in": "r²SCAN", "starting_structure": "a calculated one from the Alexandria database"}, "ground_state": {"method": "r²SCAN", "program": "dft", "energy_above_hull_meV_per_atom": 24, "magnetic_order": "none"}, "notes_on_the_results": {"notes": ["By Löwdin's projections, Sn's valence shell holds 1.40 s and 2.45 p electrons, of which the p orbital along the axis of Vzz holds 0.82 electrons, and the two across it 0.82 each on average. These counts move charge from anions to cations, so they compare only between sites with like neighbours, and to about 0.03 electron. In our tests an imbalance of under 0.2 electron followed the gradient poorly. In a few test crystals an s electron was worth about +3.6 mm/s of shift, and a p electron −0.4."]}, "run_times": {"this_property": ["r²SCAN single point with electric field gradients (16 atoms, 726 k-points): 22 s on 16 vCPUs (Intel Xeon).", "r²SCAN single point with electric field gradients (16 atoms, 324 k-points): 49 s on 4 vCPUs (Intel Xeon).", "r²SCAN single point (16 atoms, 864 k-points): 13 s on 16 vCPUs (AMD EPYC).", "Together these used 13 vCPU-minutes."]}}